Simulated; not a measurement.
{"title": "Selective deposition: binding and first reactions of AlCl₃ [aluminium trichloride] on bare Ru(0001)", "notation": "A star marks what is bound to the surface.", "series": [{"series": "Selective deposition: AlCl₃ [aluminium trichloride] on each surface", "what_changes": "the surface"}, {"series": "Selective deposition: each precursor on bare Ru(0001)", "what_changes": "the precursor"}], "method": {"slab": "The slab was cut from the bulk crystal, with 4 atomic layers. The lowest 2 are held at the bulk's places. For this record DFT relaxed all but the 32 held atoms of the slab's 64 (Ru₆₄), in a periodic cell of 10.79 by 10.79 Å at 120° (1.01 nm²) that is 25 Å high.", "dft": "Plane-wave PAW DFT, with a cutoff of 510 eV (around which the plane waves fade out), a 3×3 mesh of k-points shifted from Γ by 0.5 and 0.5 of a step, Gaussian smearing of 0.2 eV and a dipole correction. Each gas is one molecule in a box, at the same cutoff. Structures were converged on r²SCAN+rVV10's own forces, to 0.03 eV/Å unless a doubt says otherwise, by our optimiser, in which a learned potential only chooses the next point. Each energy is then a single point with a search for lower electronic states, magnetic ones included. The values in optB88-vdW, rev-vdW-DF2 and RPBE are such single points on r²SCAN+rVV10's structures, and not those methods' own minima or saddles. RPBE has no dispersion term, so can put a state that dispersion binds, as it does a large adsorbed molecule, far too high.", "search_for_poses": "Poses of the whole molecule were proposed by the learned potential PET-MAD-S 1.6.0 and another learned potential, from 208 starts and by brief heating. DFT relaxed 6 of the lowest. The bound state is the lowest that stayed whole, of those and of the reactions' own starts, and a lower one may exist.", "search_for_reactions": "The sorts of reaction were chosen by rule, from the molecule's groups and the face's sites. Each was searched with the potential PET-MAD (PET-MAD-S 1.6, learned from r²SCAN without spin), with D3(BJ) added, from many docked starts at a few sites of each kind and from the lowest poses, by climbing from half-made bonds and by driving them. DFT followed the likeliest paths of the likeliest sorts, going by their tops and by how firmly their products are held. A product is its own path's, and a lower one may lie at another site. A saddle has a negative curvature in DFT, and was followed down on both sides. No barrier was searched for between the gas, the bound state and a path's own start. A lower path, or another reaction altogether, may exist.", "warnings": "The optimiser's points go through the program's interface for dynamics, which can warn of a trajectory's energy whenever the search jumps to an unrelated structure. A real change of electronic state at a given structure shows against its single point, and is then listed as a doubt.", "states": "All of these are r²SCAN+rVV10's, unless a key names another method. An atom's number is its place in the cell, and a bonded neighbour is any atom within about 1.3 times the sum of the covalent radii, which at a saddle can be a mere contact. Energies count from the surface before the step, with any arriving gas far away. An imaginary wavenumber is from DFT's curvature along a direction that the optimiser's model gave, so its size is a lower limit. Where a molecule has no bound empty level, its LUMO is a state of its box. A d band's centre is taken from 10 eV below the Fermi level to 5 eV above. The dipole is the whole cell's, and is positive where its positive end is on top. Lists of vibrations hold the other atoms still, and so can give a smaller imaginary one. Positions are those of the molecule and the atoms that hold it, with the vacuum along +z."}, "known_errors": ["This method's transition states missed our check against measurements: r²SCAN+rVV10 put 18 of 19, mostly of small molecules on silicon and metals, lower against the gas than experiments do, and was off by 0.38 eV on average (76% of their mean size, or 3.7 decades in a rate at 250 °C), and rev-vdW-DF2 by 0.30 eV (59%). A second check judged r²SCAN+rVV10's mean errors by pass marks that we fixed beforehand. Its measurements are mostly of small molecules, and its desorptions mostly of weakly bound ones, near 200 K. The 55 free-energy barriers to desorption from metals were 22% off, mostly too high, which passes, but is no better than guessing one value for all (rev-vdW-DF2 was 30% off, mostly too low, and misses). Without Au and Ag r²SCAN+rVV10's error is 32%, which would miss. The 31 on bare oxides and graphite were 18% off, which passes (rev-vdW-DF2 was 29% off, and misses). The 20 prefactors of desorption were 1.5 decades off, mostly too high, which only just passes, but is no better than guessing one value for all. The 16 free-energy barriers to a first reaction on metals were 26% off, mostly too low, which misses (rev-vdW-DF2 was 26% off, mostly too low, and misses). The 14 free-energy barriers to a layer's decomposition on metals were 51% off, mostly too high, which misses, and is no better than guessing one value for all (rev-vdW-DF2 was 50% off, and misses). The worst was four times too high, in a perfect layer that left its fragments no free site, and 3 more layers gave no value. The 10 chances that a precursor reacts at a collision were 4.2 decades off, too high in 8, which misses, and is no better than guessing one value for all (rev-vdW-DF2 was 4.0 decades off, too high in 8, and misses). About half of those references are our estimates from the dose that saturates a face, whereas the calculation is for its best site. The 12 chances that H₂ or CH₄ reacts at a collision with a metal were 1.6 decades off, too high in 12, which passes (rev-vdW-DF2 was 1.0 decades off, too high in 10, and passes). The 43 full layers' densities were 27% off, which misses. On metals the outcome was right for 42 of 43 molecules that react on heating, and 18 of 27 that leave whole, which misses. Another 5 of its slowest cases hadn't ended. No rate was checked for a precursor of Mo, Ru or Hf, on a native oxide, or for any precursor on a layer.", "In r²SCAN+rVV10, 39 bound states moved by 0.02 eV on average (1% of the binding), and by 0.2 eV at most. The tops of 34 fastest reactions moved by 0.11 eV (11% of the barrier): four were lower by 0.1 to 0.5 eV, and three were higher, the worst by 0.8 and 1.2 eV. Once a slower reaction's top fell by 0.5 eV, which made it the fastest. Both searches share their potentials and their rules for sites, so they can miss the same path.", "Outside the rates, energies are electronic ones, extrapolated to no smearing, with no zero-point, thermal or entropy terms and no spin–orbit coupling. They hold for this slab and coverage, and the slab's size wasn't varied for this case.", "The face is one ideal slab, without steps, defects or impurities other than any that its description names, and it carries one such molecule in each cell.", "These are calculated steps on ideal slabs, and no forecast of whether or where a film grows, even where the methods agree. A rule that we built on such steps called 22 of 50 published cases of selective deposition rightly (44%), where always saying “no selectivity” gets 25."], "binding": {"value": {"quantity": "adsorption energy, which is negative where it binds. With its sign turned it's the barrier to desorption, if none lies in the way of adsorption", "eV": {"r²SCAN+rVV10": -2.65, "optB88-vdW": -2.25, "rev-vdW-DF2": -2.29, "RPBE": -1.11}, "agreement": "The slab's 3 methods with dispersion agree on the sign, and span 0.40 eV, or 15% of r²SCAN+rVV10's value. RPBE, without dispersion, has the same sign as r²SCAN+rVV10."}, "relaxed_poses_above_the_lowest_in_r²SCAN+rVV10_eV": "0.00 (it reacted), 0.31, 0.31, 0.32, 0.35, 0.40. These are the relaxations' own energies, before any search for a lower magnetic state.", "held_by": "3 bonds between its Al and the face's Ru and 2 bonds between its Cl and the face's Ru", "shortest_distances_Å": {"its Al to the face's Ru": 2.49, "its Cl to the face's Ru": 2.46}, "its_most_stretched_bond": "Al–Cl, by 10%", "states": {"the surface alone": {"bonded_neighbours_Å": {"Ru50": "9 Ru at 2.57 to 2.70", "Ru61": "9 Ru at 2.57 to 2.70"}, "bader_charges_e": {"Ru50": -0.06, "Ru61": -0.06}, "work_function_eV": 5.15, "d_band_centres_from_the_fermi_level_eV": {"Ru50": -1.65, "Ru61": -1.65}, "dipole_e_Å": 0.02}, "the free molecule": {"bonded_neighbours_Å": {"Al65": "Cl67 2.07, Cl68 2.07, Cl66 2.07", "Cl66": "Al65 2.07", "Cl67": "Al65 2.07"}, "bader_charges_e": {"Al65": 2.44, "Cl66": -0.81, "Cl67": -0.81}, "homo_lumo_gap_eV": {"r²SCAN+rVV10": 6.51}}, "the bound molecule": {"bonded_neighbours_Å": {"Ru50": "Al65 2.49, 9 Ru at 2.58 to 2.76", "Ru61": "Cl67 2.46, 9 Ru at 2.59 to 2.77, Al65 2.94", "Al65": "Cl68 2.11, Cl66 2.28, Cl67 2.28, Ru50 2.49, Ru61 2.94, Ru49 2.94", "Cl66": "Al65 2.28, Ru49 2.46", "Cl67": "Al65 2.28, Ru61 2.46"}, "bader_charges_e": {"Ru50": -0.66, "Ru61": 0.06, "Al65": 2.29, "Cl66": -0.7, "Cl67": -0.7, "sum over the atoms from the gas": 0.07}, "work_function_eV": 5.65, "dipole_e_Å": -0.27}}, "vibrations": {"method": "r²SCAN+rVV10, harmonic, with imaginary wavenumbers written as negative", "moving_atoms": "AlCl3", "zero_point_energy_less_the_reactants_eV": 0.01, "wavenumbers_per_cm": [526, 334, 329, 229, 200, 193, 125, 123, 68, 46, 43, 29]}, "positions_Å": "Ru49 1.38 0.77 12.34; Ru50 0.00 3.15 12.30; Ru61 -1.39 0.77 12.34; Al65 -0.01 2.11 14.56; Cl66 1.70 0.62 14.78; Cl67 -1.71 0.62 14.77; Cl68 -0.01 3.33 16.28"}, "reactions": [{"sort": "scission of its Al–Cl bond", "equation": "AlCl₃ → AlCl₂* + Cl*", "reacting_bonds": {"where_the_path's_search_began": "with the molecule's Al brought to a Ru atom bonded to nine Ru, and its Cl to a Ru atom bonded to nine Ru", "bonds_to_break": ["Al65–Cl68"], "pairs_that_the_search_drew_together": ["Al65–Ru61", "Cl68–Ru50"]}, "outcome": "One saddle was found on the path.", "values": [{"quantity": "barrier, from the bound molecule to the highest saddle", "eV": {"r²SCAN+rVV10": 0.03, "optB88-vdW": 0.05, "rev-vdW-DF2": 0.03, "RPBE": 0.07}, "agreement": "The slab's 3 methods with dispersion span 0.02 eV."}, {"quantity": "energy of the highest saddle, from the reactants apart", "eV": {"r²SCAN+rVV10": -2.62, "optB88-vdW": -2.21, "rev-vdW-DF2": -2.26, "RPBE": -1.04}, "agreement": "The slab's 3 methods with dispersion agree on the sign, and span 0.41 eV, or 16% of r²SCAN+rVV10's value. RPBE, without dispersion, has the same sign as r²SCAN+rVV10."}, {"quantity": "reaction energy with all the products on the surface, from the reactants apart", "eV": {"r²SCAN+rVV10": -2.92, "optB88-vdW": -2.46, "rev-vdW-DF2": -2.56, "RPBE": -1.25}, "agreement": "The slab's 3 methods with dispersion agree on the sign, and span 0.46 eV, or 16% of r²SCAN+rVV10's value. RPBE, without dispersion, has the same sign as r²SCAN+rVV10."}], "states": [{"state": "the path's start", "is": "a minimum", "energy_eV": -2.65, "lengths_Å": {"Al65–Cl68": 2.28, "Al65–Ru61": 2.93, "Cl68–Ru50": 2.46}, "bonded_neighbours_Å": {"Ru50": "Cl68 2.46, 9 Ru at 2.59 to 2.77, Al65 2.93", "Ru61": "Cl66 2.46, 9 Ru at 2.59 to 2.77, Al65 2.93", "Al65": "Cl67 2.11, Cl66 2.28, Cl68 2.28, Ru49 2.49, Ru61 2.93, Ru50 2.93", "Cl68": "Al65 2.28, Ru50 2.46"}, "bader_charges_e": {"Ru50": 0.06, "Ru61": 0.06, "Al65": 2.29, "Cl68": -0.7, "sum over the atoms from the gas": 0.07}, "work_function_eV": 5.65, "dipole_e_Å": -0.27, "other_bonds_since_the_reactants": "Ru49–Al65, Ru50–Al65 and Ru61–Cl66 formed"}, {"state": "the saddle", "is": "a saddle", "energy_eV": -2.62, "lengths_Å": {"Al65–Cl68": 2.46, "Al65–Ru61": 2.96, "Cl68–Ru50": 2.43}, "imaginary_wavenumber_per_cm": 60, "bonded_neighbours_Å": {"Ru50": "Cl68 2.43, 9 Ru at 2.57 to 2.77, Al65 2.70", "Ru61": "Cl66 2.48, 9 Ru at 2.60 to 2.77, Al65 2.96", "Al65": "Cl67 2.10, Cl66 2.25, Cl68 2.46, Ru49 2.51, Ru50 2.70, Ru61 2.96", "Cl68": "Ru50 2.43, Al65 2.46"}, "bader_charges_e": {"Ru50": -0.06, "Ru61": 0.07, "Al65": 2.24, "Cl68": -0.64, "sum over the atoms from the gas": 0.07}, "work_function_eV": 5.58, "dipole_e_Å": -0.24, "other_bonds_since_the_reactants": "Ru49–Al65 and Ru61–Cl66 formed"}, {"state": "the path's end", "is": "a minimum", "energy_eV": -2.92, "lengths_Å": {"Al65–Cl68": 3.35, "Al65–Ru61": 2.84, "Cl68–Ru50": 2.45}, "bonded_neighbours_Å": {"Ru50": "Cl68 2.45, 9 Ru at 2.61 to 2.78, Al65 2.73", "Ru61": "Cl66 2.50, 9 Ru at 2.59 to 2.79, Al65 2.84", "Al65": "Cl67 2.10, Cl66 2.24, Ru49 2.42, Ru50 2.73, Ru61 2.84", "Cl68": "Ru50 2.45, Ru51 2.45, Ru55 2.48"}, "bader_charges_e": {"Ru50": -0.11, "Ru61": 0.05, "Al65": 2.12, "Cl68": -0.47, "sum over the atoms from the gas": 0.11}, "work_function_eV": 5.45, "dipole_e_Å": -0.17, "other_bonds_since_the_reactants": "Ru49–Al65, Ru50–Al65, Ru51–Cl68, Ru55–Cl68 and Ru61–Cl66 formed"}], "vibrations_at_its_top": {"method": "r²SCAN+rVV10, harmonic, with imaginary wavenumbers written as negative", "moving_atoms": "AlCl3", "zero_point_energy_less_the_reactants_eV": -0.0, "wavenumbers_per_cm": [534, 352, 266, 217, 190, 145, 118, 102, 71, 38, 32, -56]}, "positions_Å": {"the saddle": "Ru49 1.39 0.76 12.31; Ru50 0.00 3.17 12.31; Ru61 -1.38 0.77 12.35; Al65 0.48 1.64 14.48; Cl66 -1.60 0.84 14.82; Cl67 1.59 1.45 16.26; Cl68 -0.11 4.02 14.57", "the path's end": "Ru49 1.39 0.74 12.29; Ru50 0.00 3.15 12.36; Ru51 -1.36 5.45 12.31; Ru55 1.34 5.46 12.32; Ru61 -1.39 0.76 12.35; Al65 0.44 1.40 14.42; Cl66 -1.66 0.74 14.84; Cl67 1.30 1.95 16.26; Cl68 -0.03 4.72 14.24"}}], "rates": {"about": "Rates are by transition-state theory, from each named method's energies on r²SCAN+rVV10's structures, with a value for each temperature. The spread is the range of the methods' logarithms. rev-vdW-DF2 and optB88-vdW are close kin, so their agreement shows little. Gases are ideal, with their translation, rigid rotation, symmetry number and spin. Calculated vibrations are r²SCAN+rVV10's harmonic ones, of the whole molecule and of the surface's light atoms that it engages. A small imaginary one counts as real, and any under 50 cm⁻¹ is raised to that. Every site is taken to cover 0.2 nm², to match the calculated one, to ignore its neighbours and to trap each molecule that strikes it while it's empty. Desorption follows from that by detailed balance. “At once” marks a constant over kT/h, about 10¹³ s⁻¹, where this theory fails and no spread is given. A reaction's rate is how fast an unreacted site is converted for good, if that were its only reaction. A product can fall back until its by-product leaves, or until a further step uses it up, which is assumed to take a second. Only the time that a site spends unreacted is counted, so a rate can exceed that step's. The rate includes the wait for a molecule, so it can't exceed the collisions, and methods that all reach that limit may still differ on the barrier. Tunnelling, other conformers and a weakly bound molecule's free gliding are left out, so the spread isn't the whole error. These are single steps on an ideal face, and not rates of growth.", "celsius": [150, 250, 350, 450], "gas_pressure_Pa": 10, "log10_collisions_with_a_site_per_second": [4.3, 4.3, 4.3, 4.2], "the_whole_molecule": {"vibrations": "calculated", "entropy_of_adsorption_J_per_mol_K_at_250_C_and_1_bar": -160, "desorption": {"log10_prefactor_per_second_at_250_C": 16.5, "arrhenius_activation_energy_eV_at_250_C": {"r²SCAN+rVV10": 2.54, "rev-vdW-DF2": 2.18, "optB88-vdW": 2.15}, "log10_rate_constant_per_second": {"r²SCAN+rVV10": [-13.8, -8.0, -4.1, -1.3], "rev-vdW-DF2": [-9.6, -4.6, -1.2, 1.2], "optB88-vdW": [-9.2, -4.3, -0.9, 1.4], "spread": [4.6, 3.7, 3.2, 2.7]}}, "log10_share_of_sites_taken_if_it_did_not_react": {"r²SCAN+rVV10": [0.0, 0.0, 0.0, 0.0], "rev-vdW-DF2": [0.0, 0.0, 0.0, 0.0], "optB88-vdW": [0.0, 0.0, 0.0, 0.0], "spread": [0.0, 0.0, 0.0, 0.0]}}, "reactions": [{"equation": "AlCl₃ → AlCl₂* + Cl*", "note": "By r²SCAN+rVV10 at 150 °C its product mostly falls back, so its rate rests on the assumed further step, and would be higher if that is quicker, as when its parts move apart on the metal or one of them desorbs.", "vibrations": "calculated", "over_its_transition_state_from_the_bound_molecule": {"log10_prefactor_per_second_at_250_C": 12.5, "arrhenius_activation_energy_eV_at_250_C": {"r²SCAN+rVV10": 0.03, "rev-vdW-DF2": 0.02, "optB88-vdW": 0.05}, "log10_rate_constant_per_second": {"r²SCAN+rVV10": [12.2, 12.2, 12.3, 12.3], "rev-vdW-DF2": [12.2, 12.3, 12.3, 12.3], "optB88-vdW": [11.9, 12.0, 12.1, 12.2], "spread": [0.3, 0.3, 0.2, 0.1]}}, "log10_reverse_rate_constant_per_second": {"r²SCAN+rVV10": [9.0, 9.7, 10.2, 10.5], "rev-vdW-DF2": [8.9, 9.6, 10.1, 10.4], "optB88-vdW": [9.6, 10.2, 10.5, 10.8], "spread": [0.7, 0.6, 0.4, 0.4]}, "log10_rate_of_first_reaching_its_product_per_site_per_second": {"r²SCAN+rVV10": [4.3, 4.3, 4.3, 4.2], "rev-vdW-DF2": [4.3, 4.3, 4.3, 4.2], "optB88-vdW": [4.3, 4.3, 4.3, 4.2], "spread": [0.0, 0.0, 0.0, 0.0]}, "log10_rate_per_site_per_second": {"r²SCAN+rVV10": [3.1, 2.5, 2.1, 1.8], "rev-vdW-DF2": [3.2, 2.6, 2.2, 1.9], "optB88-vdW": [2.3, 1.9, 1.6, 1.3], "spread": [0.9, 0.7, 0.6, 0.6]}}]}, "run_times": ["placing of the adsorbate's starts, by geometry alone: 3 s on 4 vCPUs (AMD EPYC).", "relaxations with a learned potential, and not DFT, 2 runs (68 atoms): 1 to 13 s each on one shared H100.", "anneals by molecular dynamics, and relaxations with a learned potential, and not DFT, 2 runs (68 atoms): 57 to 58 s each on one shared H100.", "search for poses with the learned potential PET-MAD-S 1.6.0 and D3 (68 atoms): 475 s on 16 vCPUs (Intel Xeon).", "r²SCAN+rVV10 relaxation, with the learned potential PET-MAD choosing the steps, 8 runs (64 to 68 atoms): 82 to 1,003 s each on 16 vCPUs (AMD EPYC, Intel Xeon).", "r²SCAN+rVV10 single point, with a search for lower electronic states, 6 runs (64 to 68 atoms): 472 to 1,989 s each on 16 vCPUs (AMD EPYC, Intel Xeon).", "r²SCAN+rVV10 relaxation of a molecule in the DFT code, with the learned potential PET-MAD choosing the steps (4 atoms): 19 s on 8 vCPUs (Intel Xeon).", "r²SCAN+rVV10 single point of a molecule in the DFT code, with a search for lower electronic states (4 atoms): 110 s on 8 vCPUs (Intel Xeon).", "search for the step's paths with the learned potential PET-MAD and D3(BJ) (68 atoms): 1,010 s on 16 vCPUs (AMD EPYC).", "r²SCAN+rVV10 search for saddles and their ends in the DFT code, with the learned potential PET-MAD choosing the steps (68 atoms): 714 s on 32 vCPUs (Intel Xeon).", "rev-vdW-DF2 single point of a molecule in the DFT code, with a search for lower electronic states (4 atoms): 32 s on 8 vCPUs (Intel Xeon).", "optB88-vdW single point of a molecule in the DFT code, with a search for lower electronic states (4 atoms): 34 s on 8 vCPUs (Intel Xeon).", "RPBE single point of a molecule in the DFT code, with a search for lower electronic states (4 atoms): 19 s on 8 vCPUs (Intel Xeon).", "rev-vdW-DF2 single point, with a search for lower electronic states, 2 runs (64 to 68 atoms): 245 to 356 s each on 16 vCPUs (AMD EPYC).", "optB88-vdW single point, with a search for lower electronic states, 2 runs (64 to 68 atoms): 218 to 384 s each on 16 vCPUs (AMD EPYC, Intel Xeon).", "RPBE single point, with a search for lower electronic states, 2 runs (64 to 68 atoms): 188 to 271 s each on 16 vCPUs (AMD EPYC).", "rev-vdW-DF2 single points on 3 structures in the DFT code, with a search for lower electronic states (68 atoms): 2,428 s on 16 vCPUs (Intel Xeon).", "optB88-vdW single points on 3 structures in the DFT code, with a search for lower electronic states (68 atoms): 1,405 s on 16 vCPUs (Intel Xeon).", "RPBE single points on 3 structures in the DFT code, with a search for lower electronic states (68 atoms): 651 s on 16 vCPUs (AMD EPYC).", "r²SCAN+rVV10 force constants by finite differences in the DFT code, 3 runs (68 atoms): 998 to 1,381 s each on 16 vCPUs (AMD EPYC, Intel Xeon).", "r²SCAN+rVV10 force constants by finite differences in the DFT code (4 atoms): 186 s on 8 vCPUs (Intel Xeon)."]}